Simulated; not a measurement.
{"property": "hyperfine couplings of a paramagnetic defect, as ESR and ENDOR would see them", "host": "rutile SnO₂", "formula": "SnO2", "defect": "a vacancy of Sn", "symbol": "v_Sn", "charge": -3, "spin_S": "1/2", "method": "Every coupling is calculated by DFT, and not measured, in the plane-wave PAW program VASP 6.6.1 (a patched build), with the tensors as in Szász, Hornos, Marsman and Gali (Phys. Rev. B 88, 075202). Each is under its method's name: the screened hybrid HSE06; DD-PBE0, an unscreened hybrid with a share of 1/ε∞ = 0.243 of exact exchange (with ε∞ from r²SCAN in our DFT code); the meta-GGA r²SCAN; or the GGA PBEsol. With less exact exchange a trapped carrier tends to spread further. The cell has 120 sites, on r²SCAN's lattice from our DFT code, with the Γ point alone, a cutoff of 400 eV and the PAW files O and Sn_d_GW. The starting structure and the spin came from an earlier search over sites, shapes and spins, in r²SCAN and HSE06 in our DFT code. HSE06 relaxed it at that spin, aiming at forces under 0.05 eV/Å. Each method was then made self-consistent at that one structure and spin, from HSE06's orbitals. The contact term includes VASP's perturbative term for the core's polarisation at O, which VASP finds with a GGA's potential in every method. It leaves out the frozen core's polarisation at Sn. The calculation is scalar-relativistic, with no spin–orbit coupling, and so has no g shift and no orbital term. It has no vibrations either. Nuclear spins, moments and abundances are from EasySpin's table, after Stone (IAEA INDC(NDS)-0658 and 0650).", "lab_check": "For nuclei other than transition-metal guests' own, the method passed its check against 73 measured couplings of 45 centres: HSE06's median error in a coupling's size was 7%, with 65 within 30%. DD-PBE0's was 7%, r²SCAN's 10% and PBEsol's 19%. HSE06's median error in 16 measured quadrupole couplings' sizes was 8%, and 58 of 71 centres had the point group of their source's model. Signs weren't checked, and many of the measured values were read from abstracts or from others' tables. Another 8 measured centres have no finished calculation.", "known_error": "In tests in HSE06 on a few centres, the largest coupling of the atom with the most spin changed by up to 7% in a cell twice as large (5 centres, in SiC, AlN, Si₃N₄ and HfO₂), by up to 3% with a higher cutoff and finer grids (9 centres), and by under 1% when relaxed further (10). In the first two of those tests, weaker couplings changed by up to 11% and 6%. All of those were at the Γ point. For five more centres in smaller cells of InGaZnO₄, In₂O₃ and ZnO, three of them at a mean-value point, the higher cutoff and finer grids changed none by over 4%. In narrower gaps the spin reaches further, and the errors are larger: for Se⁺ in Si, in PBEsol, 512 sites on a mesh changed the nearest Si's coupling by about 20%, and a weaker one by over a factor of two. Each PAW file was tested on a few small radicals or free ions, against all-electron X2C in PySCF in the same functional, with the coupling's operator by our own code. Each isotope below has VASP's error in a for the worst test with s-like spin, and for the worst with pure p or d spin, whose a comes from polarisation alone, where there was such a test. Those errors are percentages of the all-electron HSE06 value, and a positive one lies on the side away from zero. With p or d spin, much of r²SCAN's and PBEsol's difference from HSE06 in a is this error in the core's treatment, so b and the atoms' spins compare the functionals more fairly. The field gradients weren't tested in that way. Quadrupole couplings of B, Zn, Ga, Ge and In may be somewhat off. Searching 61 defects again, with three times the random moves, found a lower state at 7 of their 183 stable charges (4%).", "definitions": "Couplings are for H = S·A·I, with the state's whole spin S, and include the sign of the isotope's magnetic moment. The isotropic part a is the contact term. The axial part b is half of the dipolar principal value of largest size, so an axial tensor has a + 2b along its axis and a − b across it. At g = 2, 28.0 MHz splits a line by 1 mT. Vzz is the electric field gradient's principal value of largest size, and η is |Vxx − Vyy|/|Vzz|. In the methods other than HSE06, b and Vzz are from the principal values whose axes lie nearest to HSE06's. An atom's spin is the net spin, in electrons, of all the space that is nearer to it than to any other atom, so a vacancy's is shared among its neighbours. The parts by angular momentum are those within its PAW sphere, which misses much of a diffuse orbital and can take in some of a neighbour's. Places are in Å from the defect's middle. They and the axes are in the Cartesian frame of the primitive cell below. A small v is a vacancy.", "structure_in_HSE06": {"in_words": "A 6-fold site of Sn is empty.", "atoms_as_element_x_y_z_spin": ["O -1.55 -1.47 0.03 0.01", "O 1.51 1.52 0.01 0.00", "O 0.97 -0.99 1.74 0.01", "O -0.99 1.01 -1.73 0.00", "O 0.98 -1.00 -1.74 0.00", "O -0.84 1.16 1.80 0.91"]}, "spin_on_all_atoms_by_element": {"HSE06": {"O": 1.01, "Sn": -0.01}, "DD-PBE0": {"O": 1.01, "Sn": -0.01}, "r²SCAN": {"O": 1.02, "Sn": -0.02}, "PBEsol": {"O": 1.02, "Sn": -0.02}}, "isotopes": {"¹⁷O": {"I": "5/2", "γ/2π_MHz/T": -5.774, "Q_barn": -0.0256, "natural_abundance_percent": 0.038, "tests_on_radicals": {"with s-like spin": {"all_electron_a_in_HSE06_MHz": -275, "VASP's_error_percent": {"HSE06": 3, "r²SCAN": 15, "PBEsol": 6}}, "with pure p spin": {"all_electron_a_in_HSE06_MHz": -58.8, "VASP's_error_percent": {"HSE06": 5, "r²SCAN": 69, "PBEsol": 19}}, "VASP's_error_in_b_in_HSE06_percent": 2}}, "¹¹⁹Sn": {"I": "1/2", "γ/2π_MHz/T": -15.966, "natural_abundance_percent": 8.59, "tests_on_radicals": {"with s-like spin": {"all_electron_a_in_HSE06_MHz": -4108, "VASP's_error_percent": {"HSE06": -2, "r²SCAN": -3, "PBEsol": 4}}, "with pure p spin": {"all_electron_a_in_HSE06_MHz": -1134, "VASP's_error_percent": {"HSE06": -9, "r²SCAN": -22, "PBEsol": 8}}, "VASP's_error_in_b_in_HSE06_percent": 0}}}, "about_the_shells": "No symmetry was imposed on the runs. The approximate point group has those of the crystal's operations that keep the nearby atoms within 0.07 Å (0.2 Å in a flexible network, if its bonds match), and the main spins and their couplings within 15%, in HSE06 or on a mesh if one was run. Spins and tensors are averaged over it, since the supercell and its k-point often have less symmetry than the defect. Where they split like nuclei by more than that, the group found is too low. A shell is the nuclei of one element that lie about as far from the defect's middle and whose principal values match within about 5% of the largest, by symmetry or by chance. Its values are their mean, and its place, neighbours and axis are those of one of them. Only the defect's own atoms, those with the most spin and the most strongly coupled are given, and none that lies nearly as close to the defect's image in the next cell. The values are for one frozen structure, whose spin can be gathered on fewer atoms than ESR finds. A real centre that hops or tunnels between like distortions shows their average, and one on another of the host's sites may differ.", "approximate_point_group": "C1", "shells": [{"nucleus": "¹⁷O", "count": 1, "role": "the one with the most spin in HSE06", "place_Å": "-0.84 1.16 1.80", "neighbours": "2 Sn at 2.06 to 2.10 Å", "spin_on_each_atom": {"HSE06": 0.91, "DD-PBE0": 0.908, "r²SCAN": 0.834, "PBEsol": 0.624}, "spin_in_its_sphere_in_HSE06": {"s": 0.013, "p": 0.722}, "isotropic_a_MHz": {"HSE06": -50.9, "DD-PBE0": -50.7, "r²SCAN": -99.9, "PBEsol": -21.0}, "core's_part_of_a_in_HSE06_MHz": 114, "axial_b_MHz": {"HSE06": -133, "DD-PBE0": -133, "r²SCAN": -124, "PBEsol": -89.8}, "principal_values_in_HSE06_MHz": [-318, 84.4, 80.3], "axis_of_b_in_HSE06": "0.16 0.70 0.69", "quadrupole_coupling_eQVzz/h_MHz": {"HSE06": -14.1, "DD-PBE0": -14.1, "r²SCAN": -12.7, "PBEsol": -7.45}, "η_in_HSE06": 0.7}, {"nucleus": "¹¹⁹Sn", "count": 1, "place_Å": "-2.44 2.43 1.58", "from_the_nearest_atom_with_the_most_spin_Å": 2.06, "neighbours": "6 O at 2.01 to 2.08 Å", "spin_on_each_atom": {"HSE06": -0.007, "DD-PBE0": -0.007, "r²SCAN": -0.007, "PBEsol": -0.006}, "spin_in_its_sphere_in_HSE06": {"s": -0.006, "p": -0.008, "f": 0.003}, "isotropic_a_MHz": {"HSE06": 242, "DD-PBE0": 242, "r²SCAN": 259, "PBEsol": 248}, "axial_b_MHz": {"HSE06": 5.32, "DD-PBE0": 5.27, "r²SCAN": 5.45, "PBEsol": 3.85}, "principal_values_in_HSE06_MHz": [253, 241, 233], "axis_of_b_in_HSE06": "0.78 -0.58 0.24"}, {"nucleus": "¹¹⁹Sn", "count": 1, "place_Å": "0.09 -0.09 3.20", "from_the_nearest_atom_with_the_most_spin_Å": 2.1, "neighbours": "6 O at 1.93 to 2.12 Å", "spin_on_each_atom": {"HSE06": -0.005, "DD-PBE0": -0.005, "r²SCAN": -0.006, "PBEsol": -0.005}, "spin_in_its_sphere_in_HSE06": {"s": -0.004, "p": -0.007, "d": -0.001, "f": 0.002}, "isotropic_a_MHz": {"HSE06": 155, "DD-PBE0": 155, "r²SCAN": 180, "PBEsol": 212}, "axial_b_MHz": {"HSE06": 6.06, "DD-PBE0": 5.99, "r²SCAN": 5.98, "PBEsol": 4.55}, "principal_values_in_HSE06_MHz": [167, 149, 148], "axis_of_b_in_HSE06": "-0.57 0.61 -0.55"}, {"nucleus": "¹⁷O", "count": 1, "place_Å": "-1.44 3.29 3.18", "from_the_nearest_atom_with_the_most_spin_Å": 2.61, "neighbours": "3 Sn at 2.07 to 2.08 Å", "spin_on_each_atom": {"HSE06": 0.065, "DD-PBE0": 0.065, "r²SCAN": 0.087, "PBEsol": 0.1}, "spin_in_its_sphere_in_HSE06": {"s": 0.002, "p": 0.059}, "isotropic_a_MHz": {"HSE06": -13.4, "DD-PBE0": -13.2, "r²SCAN": -16.6, "PBEsol": -8.03}, "core's_part_of_a_in_HSE06_MHz": 9.87, "axial_b_MHz": {"HSE06": -12.1, "DD-PBE0": -12.2, "r²SCAN": -15.5, "PBEsol": -16.3}, "principal_values_in_HSE06_MHz": [-37.7, -1.69, -0.96], "axis_of_b_in_HSE06": "-0.37 0.80 0.48", "quadrupole_coupling_eQVzz/h_MHz": {"HSE06": 5.79, "DD-PBE0": 5.76, "r²SCAN": 5.2, "PBEsol": 5.04}, "η_in_HSE06": 0.11}, {"nucleus": "¹¹⁹Sn", "count": 1, "place_Å": "-2.35 2.35 4.79", "from_the_nearest_atom_with_the_most_spin_Å": 3.56, "neighbours": "6 O at 2.06 to 2.07 Å", "spin_on_each_atom": {"HSE06": -0.001, "DD-PBE0": -0.001, "r²SCAN": -0.001, "PBEsol": -0.001}, "spin_in_its_sphere_in_HSE06": {"s": -0.001, "p": -0.001}, "isotropic_a_MHz": {"HSE06": 23.5, "DD-PBE0": 23.4, "r²SCAN": 34.6, "PBEsol": 32.5}, "axial_b_MHz": {"HSE06": -0.87, "DD-PBE0": -0.88, "r²SCAN": -1.06, "PBEsol": -0.89}, "principal_values_in_HSE06_MHz": [25.0, 23.7, 21.8], "axis_of_b_in_HSE06": "-0.18 0.65 0.74"}, {"nucleus": "¹¹⁹Sn", "count": 1, "place_Å": "0.02 4.78 3.20", "from_the_nearest_atom_with_the_most_spin_Å": 3.97, "neighbours": "6 O at 2.04 to 2.08 Å", "spin_on_each_atom": {"HSE06": 0.0, "DD-PBE0": 0.0, "r²SCAN": -0.001, "PBEsol": -0.001}, "isotropic_a_MHz": {"HSE06": 20.9, "DD-PBE0": 21.1, "r²SCAN": 32.1, "PBEsol": 38.4}, "axial_b_MHz": {"HSE06": -0.32, "DD-PBE0": -0.31, "r²SCAN": -0.38, "PBEsol": -0.46}, "principal_values_in_HSE06_MHz": [21.4, 21.1, 20.3], "axis_of_b_in_HSE06": "-0.21 0.83 0.52"}, {"nucleus": "¹¹⁹Sn", "count": 1, "place_Å": "2.34 -2.35 1.60", "from_the_nearest_atom_with_the_most_spin_Å": 4.74, "neighbours": "6 O at 1.94 to 2.10 Å", "spin_on_each_atom": {"HSE06": 0.0, "DD-PBE0": 0.0, "r²SCAN": 0.0, "PBEsol": 0.0}, "isotropic_a_MHz": {"HSE06": 12.5, "DD-PBE0": 12.3, "r²SCAN": 22.5, "PBEsol": 33.2}, "axial_b_MHz": {"HSE06": -1.06, "DD-PBE0": -1.07, "r²SCAN": -1.83, "PBEsol": -2.48}, "principal_values_in_HSE06_MHz": [13.7, 13.5, 10.4], "axis_of_b_in_HSE06": "-0.67 0.70 0.26"}, {"nucleus": "¹¹⁹Sn", "count": 1, "place_Å": "-2.36 -2.36 1.57", "from_the_nearest_atom_with_the_most_spin_Å": 3.84, "neighbours": "6 O at 1.96 to 2.11 Å", "spin_on_each_atom": {"HSE06": 0.0, "DD-PBE0": 0.0, "r²SCAN": -0.001, "PBEsol": -0.001}, "isotropic_a_MHz": {"HSE06": 12.1, "DD-PBE0": 12.3, "r²SCAN": 28.4, "PBEsol": 37.6}, "axial_b_MHz": {"HSE06": -0.5, "DD-PBE0": -0.5, "r²SCAN": -0.45, "PBEsol": -0.33}, "principal_values_in_HSE06_MHz": [12.8, 12.5, 11.1], "axis_of_b_in_HSE06": "0.40 0.91 0.09"}], "agreement_between_methods": {"about": "Each is against HSE06. The overlap is 1 − Σ|s − s′|/Σ(|s| + |s′|) over all atoms, and is 1 where their spins are the same. The counts and the mean are over the shells above that have a principal value of 5 MHz or more in HSE06, and the mean is of the changes' sizes, in the principal value whose axis lies nearest to that of HSE06's largest. DD-PBE0 has nearly HSE06's share of exact exchange in this host, so their agreement is little test.", "DD-PBE0": {"overlap_of_the_atoms'_spins": 1.0, "shells_with_the_same_sign_of_a": "8 of 8", "same_strongest_shell": true, "mean_change_in_the_largest_principal_value_percent": 1}, "r²SCAN": {"overlap_of_the_atoms'_spins": 0.92, "shells_with_the_same_sign_of_a": "8 of 8", "same_strongest_shell": true, "mean_change_in_the_largest_principal_value_percent": 46}, "PBEsol": {"overlap_of_the_atoms'_spins": 0.72, "shells_with_the_same_sign_of_a": "8 of 8", "same_strongest_shell": false, "mean_change_in_the_largest_principal_value_percent": 70}}, "host_crystal": {"space_group": "P4_2/mnm", "primitive_cell_Å": ["0.0000 0.0000 3.2007", "4.7596 0.0000 0.0000", "0.0000 4.7596 0.0000"], "supercell_matrix": [[-2, 2, -1], [2, -1, -2], [-2, -2, 1]], "nearest_image_Å": 12.4}, "run_times": ["a rough start in PBEsol or PBEsol+U, an HSE06 relaxation, and the couplings in HSE06 and then in the three other methods, in VASP (119 atoms): 9,177 s on 16 vCPUs (AMD EPYC)."]}